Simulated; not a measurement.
{"series": "Ne through openings in monolayer 1H-WS₂", "what_changes": "the opening", "about": "These values are gathered from the members' own records, and the series may have further members that aren't given here. A pair of members is compared in the methods that have both. The methods disagree on it if two put it in opposite orders, each by more than any stated margin, and it's otherwise too close to tell if one is within that margin. Signs are counted likewise. A percentage is null where the mean size is within the margin. Agreement between methods doesn't show that they're right.", "quantities": [{"quantity": "the highest saddle on the lowest way through that was found, over the free gas and the empty sheet (negative where it's no barrier to a molecule that comes from the gas), in eV", "methods_and_checks": ["Plane-wave PAW DFT in VASP 6.6.1, on a neutral, free-standing sheet. r²SCAN+rVV10 (in TaS₂ and NbS₂, rev-vdW-DF2) relaxed the minima and paths, which the learned potential PET-MAD-S 1.6 proposed, and the other functionals are single points at its structures. Energies are static, with no zero-point terms. This kind missed four of its five marks against measurements, in r²SCAN+rVV10, one of them only for want of two rates. The barriers out of bilayer silica's cage for Ar, Kr and Xe are 1% under, 11% over and 22% over those that we infer from release temperatures on Ru (Zhong et al., Adv. Funct. Mater. 29, 1806583), so their rise from Ar to Xe is 57% too steep. Ten wells on graphene are 19% deeper in all than values scaled from graphite's, and neon's twice as deep. Three wells' heights are within 4%. Of twelve measured limits on rates through perfect sheets, ten are met, and for two we have no rate. We found no measured barrier for a known vacancy, boundary or hole, so those are unchecked. The search can miss a lower path or minimum. Eight random cases were searched again, harder and from another seed: seven gave the same within 2 meV, and one a top 16% higher. In cells 1.8 times as large, three cases on graphene and h-BN had tops and wells within 7%. The other functionals are at the main one's lattice constant, so part of their spread is strain. In graphene and h-BN, RPBE gains about 0.8 eV for each Å by which the sheet's bonds lengthen in all, which can be most of a low barrier, and rev-vdW-DF2 a third of that. On the chalcogenides that turns the relaxations' noise into up to 0.01 eV, or all of helium's well. "], "members": [{"member": "no defect", "r²SCAN+rVV10": 8.91, "HSE06+D3(BJ)": 9.34, "rev-vdW-DF2": 8.85, "RPBE+D3(0)": 9.41}, {"member": "one S vacancy in the upper face", "r²SCAN+rVV10": 9.16, "HSE06+D3(BJ)": 9.5, "rev-vdW-DF2": 9.06, "RPBE+D3(0)": 9.63}, {"member": "two S vacancies, one in each face and as close as they can be", "r²SCAN+rVV10": 6.67, "HSE06+D3(BJ)": 6.61, "rev-vdW-DF2": 6.77, "RPBE+D3(0)": 7.19}, {"member": "a vacancy of one W and three of its S neighbours (cut from the upper face)", "note": "No well is given, as the one that was found proved unreliable.", "r²SCAN+rVV10": 2.53, "HSE06+D3(BJ)": 2.74, "rev-vdW-DF2": 2.58, "RPBE+D3(0)": 2.69}], "agreement": {"margin": 0.05, "all methods": {"on_each_member's_sign": {"agree": 4, "disagree": 0}, "on_each_pair's_order": {"agree": 6, "disagree": 0}}, "HSE06+D3(BJ) against r²SCAN+rVV10": {"on_each_member's_sign": {"agree": 4, "disagree": 0}, "on_each_pair's_order": {"agree": 6, "disagree": 0}, "mean_difference": 0.23, "mean_absolute_difference_as_percent_of_the_mean_size": 3.8, "mean_absolute_difference_in_changes_between_members_as_percent_of_their_mean_size": 7.2}, "rev-vdW-DF2 against r²SCAN+rVV10": {"on_each_member's_sign": {"agree": 4, "disagree": 0}, "on_each_pair's_order": {"agree": 6, "disagree": 0}, "mean_difference": -0.0025, "mean_absolute_difference_as_percent_of_the_mean_size": 1.1, "mean_absolute_difference_in_changes_between_members_as_percent_of_their_mean_size": 3.2}, "RPBE+D3(0) against r²SCAN+rVV10": {"on_each_member's_sign": {"agree": 4, "disagree": 0}, "on_each_pair's_order": {"agree": 6, "disagree": 0}, "mean_difference": 0.413, "mean_absolute_difference_as_percent_of_the_mean_size": 6.1, "mean_absolute_difference_in_changes_between_members_as_percent_of_their_mean_size": 5.0}}}, {"quantity": "the lowest unbonded minimum that was found at the opening before any hump of the way through, from above, over the free gas and the empty sheet (negative where it binds), in eV", "methods_and_checks": ["Plane-wave PAW DFT in VASP 6.6.1, on a neutral, free-standing sheet. r²SCAN+rVV10 (in TaS₂ and NbS₂, rev-vdW-DF2) relaxed the minima and paths, which the learned potential PET-MAD-S 1.6 proposed, and the other functionals are single points at its structures. Energies are static, with no zero-point terms. This kind missed four of its five marks against measurements, in r²SCAN+rVV10, one of them only for want of two rates. The barriers out of bilayer silica's cage for Ar, Kr and Xe are 1% under, 11% over and 22% over those that we infer from release temperatures on Ru (Zhong et al., Adv. Funct. Mater. 29, 1806583), so their rise from Ar to Xe is 57% too steep. Ten wells on graphene are 19% deeper in all than values scaled from graphite's, and neon's twice as deep. Three wells' heights are within 4%. Of twelve measured limits on rates through perfect sheets, ten are met, and for two we have no rate. We found no measured barrier for a known vacancy, boundary or hole, so those are unchecked. The search can miss a lower path or minimum. Eight random cases were searched again, harder and from another seed: seven gave the same within 2 meV, and one a top 16% higher. In cells 1.8 times as large, three cases on graphene and h-BN had tops and wells within 7%. The other functionals are at the main one's lattice constant, so part of their spread is strain. In graphene and h-BN, RPBE gains about 0.8 eV for each Å by which the sheet's bonds lengthen in all, which can be most of a low barrier, and rev-vdW-DF2 a third of that. On the chalcogenides that turns the relaxations' noise into up to 0.01 eV, or all of helium's well. "], "members": [{"member": "no defect", "r²SCAN+rVV10": -0.054, "HSE06+D3(BJ)": -0.038, "rev-vdW-DF2": -0.046, "RPBE+D3(0)": -0.053}, {"member": "one S vacancy in the upper face", "r²SCAN+rVV10": -0.088, "HSE06+D3(BJ)": -0.054, "rev-vdW-DF2": -0.061, "RPBE+D3(0)": -0.067}, {"member": "two S vacancies, one in each face and as close as they can be", "r²SCAN+rVV10": -0.085, "HSE06+D3(BJ)": -0.053, "rev-vdW-DF2": -0.057, "RPBE+D3(0)": -0.063}], "agreement": {"margin": 0.02, "all methods": {"on_each_member's_sign": {"agree": 3, "disagree": 0}, "on_each_pair's_order": {"agree": 0, "disagree": 0, "too_close_to_tell": 3}}, "HSE06+D3(BJ) against r²SCAN+rVV10": {"on_each_member's_sign": {"agree": 3, "disagree": 0}, "on_each_pair's_order": {"agree": 0, "disagree": 0, "too_close_to_tell": 3}, "mean_difference": 0.0273, "mean_absolute_difference_as_percent_of_the_mean_size": 36.1, "mean_absolute_difference_in_changes_between_members_as_percent_of_their_mean_size": 52.9}, "rev-vdW-DF2 against r²SCAN+rVV10": {"on_each_member's_sign": {"agree": 3, "disagree": 0}, "on_each_pair's_order": {"agree": 0, "disagree": 0, "too_close_to_tell": 3}, "mean_difference": 0.021, "mean_absolute_difference_as_percent_of_the_mean_size": 27.8, "mean_absolute_difference_in_changes_between_members_as_percent_of_their_mean_size": 58.8}, "RPBE+D3(0) against r²SCAN+rVV10": {"on_each_member's_sign": {"agree": 3, "disagree": 0}, "on_each_pair's_order": {"agree": 0, "disagree": 0, "too_close_to_tell": 3}, "mean_difference": 0.0147, "mean_absolute_difference_as_percent_of_the_mean_size": 19.4, "mean_absolute_difference_in_changes_between_members_as_percent_of_their_mean_size": 61.8}}}]}